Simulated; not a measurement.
{"formula": "RhIn3", "space_group": "Pnma", "property": "electric field gradients and quadrupole couplings", "method": {"name": "r²SCAN", "program": "dft", "known_error": "In our tests on 74 crystals, 83 quadrupole couplings of various elements lay typically 10% from the measured ones, and within 25% four times in five, though small ones can be far off."}, "notes": ["The gradients are for atoms at rest. Vzz is the tensor's principal value of largest size. A coupling is the size of eQVzz/h, for the isotope's tabulated quadrupole moment Q (Stone, IAEA, INDC(NDS)-0833, 2021). A site's number counts its element's sites in the structure's order.", "Spin–orbit coupling is left out, which can move the gradients at and beside In. In our tests it moved some heavy elements' by next to nothing, and Bi's in Bi₂Se₃ by over half."], "caution": "Some of these results are doubtful; see the notes after them.", "structure": {"cell": {"a": 7.398, "b": 8.369, "c": 5.347}, "sites": [["Rh", "4c", 0.1304, 0.25, 0.0683], ["In", "4c", 0.4947, 0.25, 0.9139], ["In", "8d", 0.1701, 0.552, 0.8658]], "relaxed_in": "r²SCAN", "starting_structure": "a calculated one from the Alexandria database"}, "values": {"sites": {"Rh": {"Vzz_1e21_V_per_m2": -0.62, "asymmetry": 0.47}, "In1": {"Vzz_1e21_V_per_m2": 14.2, "asymmetry": 0.76, "Vzz_axis": "along b", "isotope": "115In", "quadrupole_coupling_size_MHz": 266, "highest_NQR_line_MHz": 42.2}, "In2": {"Vzz_1e21_V_per_m2": 14.0, "asymmetry": 0.79, "Vzz_axis": "at 89° to its shortest bond (to Rh)", "isotope": "115In", "quadrupole_coupling_size_MHz": 261, "highest_NQR_line_MHz": 41.1}}}, "ground_state": {"method": "r²SCAN", "program": "dft", "energy_above_hull_meV_per_atom": 25, "magnetic_order": "none"}, "notes_on_the_results": {"notes": ["By Löwdin's projections, In1's p orbital along the axis of Vzz holds 0.51 electrons, and the two across it 0.67 each on average; In2's p orbital along the axis of Vzz holds 0.58 electrons, and the two across it 0.71 each on average. These counts move charge from anions to cations, so they compare only between sites with like neighbours, and to about 0.03 electron. In our tests an imbalance of under 0.2 electron followed the gradient poorly.", "At Rh, a coarser mesh of k-points may change the gradient by up to a quarter, or by 0.04 × 10²¹ V/m² where it is small.", "The remaining notes are on the crystal's structure and ground state.", "The crystal lies 25 meV per atom above another structure of this formula, one from the Materials Project in space group P4_2/mnm."]}, "run_times": {"this_property": ["r²SCAN single point with electric field gradients, 2 runs (16 atoms): 13 s (280 k-points) and 49 s (588 k-points) on 16 vCPUs (Intel Xeon).", "r²SCAN single point (16 atoms, 280 k-points): 11 s on 16 vCPUs (AMD EPYC).", "Together these used 19 vCPU-minutes."]}}